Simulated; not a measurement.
{"formula": "NaMo3S3", "space_group": "P6_3/m", "property": "plasma frequency and Fermi velocity", "method": {"name": "r²SCAN", "program": "The DFT code and BoltzTraP2 26.3.1", "known_error": "In our tests on 28 metals, its plasma frequencies missed the measured ones by 13% in the median and were mostly too high, most of all in the magnets Fe and FeSn, at 1.7 and 2.6 times the measured."}, "caution": "Some of these results are doubtful; see the notes after them.", "structure": {"cell": {"a": 8.451, "c": 4.407}, "sites": [["Na", "2c", "1/3", "2/3", 0.25], ["Mo", "6h", 0.0466, 0.1989, 0.25], ["S", "6h", 0.3767, 0.2873, 0.25]], "relaxed_in": "r²SCAN", "starting_structure": "a calculated one, made by putting other elements into a structure from the Materials Project or the Crystallography Open Database and relaxing it with the learned potential PET-OMat"}, "values": {"plasma_frequency_eV": null, "rms_fermi_velocity_1e5_m_per_s": null, "resistivity_times_mean_free_path_1e-16_ohm_m2": null}, "ground_state": {"method": "r²SCAN", "program": "dft", "energy_above_hull_meV_per_atom": 10, "magnetic_order": "none"}, "notes_on_the_results": {"notes": ["The sums over the Fermi surface are at 300 K, without spin–orbit coupling. The plasma frequency is Drude's, unscreened. All electrons are taken to have one mean free path λ, which isn't calculated. Correlations that make electrons heavier are left out. The figures below failed a check, so they are only a guide, and aren't given as values.", "The plasma frequency is 0.05 eV in the ab plane and 3.42 along c, with a root mean square of 1.97. The root-mean-square velocity is 8.47 × 10⁵ m/s. On their own k-mesh, these sums have 0.041 states per eV and atom at the Fermi level.", "The resistivity times λ is over 100000 × 10⁻¹⁶ Ω m² in the ab plane and 38.8 along c, with a harmonic mean of 116. A product of over 999 isn't given as a value, since it is only rough, and the k-mesh's noise can make it far too low.", "With under 0.02 states per eV and atom at the Fermi level the sums are unsure, since the k-meshes may miss or misjudge such small pockets of carriers.", "These figures aren't settled: between the two densest k-meshes that were used, the lowest, the middle and the highest plasma frequency differ by 0.01, 0.01 and 2.01 eV, and their root mean square by 59%.", "A plasma frequency under 0.2 eV may be mostly the k-mesh's noise.", "These figures fail our check of the slopes at some points, where the interpolated ones are about 8% too shallow.", "The remaining notes are on the crystal's structure and ground state.", "The ground state's bands, in r²SCAN, touch or overlap only slightly, and that functional can close a real gap."]}, "run_times": {"this_property": ["r²SCAN single point with band energies, 26 runs (14 atoms, 112 k-points): from 7 s (bands at 48 k-points) to 80 s (bands at 672 k-points) on 16 vCPUs (Intel Xeon), summing to 16 min.", "BoltzTraP2, band interpolation and Boltzmann transport, 5 runs (14 atoms, 3 bands): from 3 s (48 irreducible k-points) to 30 s (1,722 irreducible k-points) on 4 vCPUs (AMD EPYC), summing to 43 s.", "BoltzTraP2, band interpolation and Boltzmann transport, 2 runs (14 atoms, 3 bands): 90 s (4,830 irreducible k-points) and 15 min (13,932 irreducible k-points) on 32 vCPUs (Intel Xeon).", "Together these used 13 vCPU-hours."]}}